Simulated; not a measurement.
{"formula": "ZnMn2GaO6", "space_group": "P1", "property": "electric field gradients and quadrupole couplings", "method": {"name": "r²SCAN+U (U = 1.7 eV on Mn)", "program": "dft", "known_error": "In our tests on 74 crystals, none a known magnet or with a U, 83 quadrupole couplings lay typically 10% from the measured ones, but small ones can be far off, and in four salts with nearly degenerate d orbitals Fe's Mössbauer splittings were mostly 1.6 to 3 times too large."}, "notes": ["The gradients are for atoms at rest. Vzz is the tensor's principal value of largest size. A coupling is the size of eQVzz/h, for the isotope's tabulated quadrupole moment Q (Stone, IAEA, INDC(NDS)-0833, 2021). A site's number counts its element's sites in the structure's order.", "The gradients are those of the magnetic state, whose order, uneven filling of the orbitals or slight distortion can give a site a gradient or an asymmetry that the structure's symmetry forbids. Where it makes a site's atoms differ, the largest is given. An NQR line leaves out the hyperfine field of that order, which would split it.", "The remaining notes are on the crystal's structure and ground state.", "In our tests on oxides, the gap in r²SCAN with a U missed measured ones by 0.5 eV on average, and was about as often too wide as too narrow.", "r²SCAN+U can choose the wrong magnetic order, or give one to a crystal that really has none."], "caution": "Some of these results are doubtful; see the notes after them.", "structure": {"cell": {"a": 4.926, "b": 5.023, "c": 5.25, "alpha": 116.25, "beta": 89.98, "gamma": 118.61}, "sites": [["Zn", "1a", 0, 0, 0], ["Mn", "1a", 0.2701, 0.5363, 0.8354], ["Mn", "1a", 0.7782, 0.5542, 0.3584], ["Ga", "1a", 0.4775, 0.9546, 0.4499], ["O", "1a", 0.0602, 0.7175, 0.1374], ["O", "1a", 0.1692, 0.7248, 0.6263], ["O", "1a", 0.4066, 0.4644, 0.1389], ["O", "1a", 0.5422, 0.4151, 0.6179], ["O", "1a", 0.6732, 0.0879, 0.1572], ["O", "1a", 0.8593, 0.0189, 0.6206]], "relaxed_in": "r²SCAN+U (U = 1.7 eV on Mn)", "starting_structure": "a calculated one from the Alexandria database"}, "values": {"sites": {"Zn": {"Vzz_1e21_V_per_m2": 4.91, "asymmetry": 0.43, "isotope": "67Zn", "quadrupole_coupling_size_MHz": 14.5, "highest_NQR_line_MHz": 4.2}, "Mn1": {"Vzz_1e21_V_per_m2": -4.0, "asymmetry": 0.23, "isotope": "55Mn", "quadrupole_coupling_size_MHz": 31.9, "highest_NQR_line_MHz": 9.48}, "Mn2": {"Vzz_1e21_V_per_m2": -2.95, "asymmetry": 0.15, "isotope": "55Mn", "quadrupole_coupling_size_MHz": 23.5, "highest_NQR_line_MHz": 7.03}, "Ga": {"Vzz_1e21_V_per_m2": 4.29, "asymmetry": 0.17, "Vzz_axis": "at 79° to its shortest bond (to O)", "isotope": "69Ga", "quadrupole_coupling_size_MHz": 17.7, "highest_NQR_line_MHz": 8.9}, "O1": {"Vzz_1e21_V_per_m2": 5.72, "asymmetry": 0.46, "isotope": "17O", "quadrupole_coupling_size_MHz": 3.54, "highest_NQR_line_MHz": 1.02}, "O2": {"Vzz_1e21_V_per_m2": -6.73, "asymmetry": 0.54, "isotope": "17O", "quadrupole_coupling_size_MHz": 4.17, "highest_NQR_line_MHz": 1.19}, "O3": {"Vzz_1e21_V_per_m2": 6.84, "asymmetry": 0.72, "isotope": "17O", "quadrupole_coupling_size_MHz": 4.23, "highest_NQR_line_MHz": 1.17}, "O4": {"Vzz_1e21_V_per_m2": -8.34, "asymmetry": 0.45, "isotope": "17O", "quadrupole_coupling_size_MHz": 5.16, "highest_NQR_line_MHz": 1.49}, "O5": {"Vzz_1e21_V_per_m2": -6.52, "asymmetry": 0.98, "isotope": "17O", "quadrupole_coupling_size_MHz": 4.04, "highest_NQR_line_MHz": 1.07}, "O6": {"Vzz_1e21_V_per_m2": -6.88, "asymmetry": 0.38, "isotope": "17O", "quadrupole_coupling_size_MHz": 4.26, "highest_NQR_line_MHz": 1.24}}}, "ground_state": {"method": "r²SCAN+U", "program": "dft", "energy_above_hull_meV_per_atom": 56, "magnetic_order": "ferromagnetic"}, "notes_on_the_results": {"notes": ["By Löwdin's projections, Ga's p orbital along the axis of Vzz holds 0.44 electrons, and the two across it 0.46 each on average. These counts move charge from anions to cations, so they compare only between sites with like neighbours, and to about 0.03 electron. In our tests an imbalance of under 0.2 electron followed the gradient poorly.", "Where the asymmetry is near 1, Vzz's sign and axis say little.", "The remaining notes are on the crystal's structure and ground state.", "The gap depends on the magnetic order: on the k-points of the final runs in r²SCAN+U, an order with opposed spins at +9.2 meV per Mn has a gap about 0.5 eV wider than the given order's.", "The electrons with a U may settle in several states, and this is the lowest that a search found in this cell."]}, "run_times": {"this_property": ["r²SCAN+U single point with electric field gradients (10 atoms, 384 k-points, spin-polarised): 47 s on 16 vCPUs (AMD EPYC).", "r²SCAN+U single point (10 atoms, 384 k-points, spin-polarised): 66 s on 16 vCPUs (AMD EPYC).", "Together these used 30 vCPU-minutes."]}}